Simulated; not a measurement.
{"formula": "MgRuIrO6", "space_group": "P-31c", "property": "magnetic moments under pressure", "method": {"name": "r²SCAN, from cells of slightly less and more volume with the shape and atoms relaxed, at 0 K", "program": "dft", "known_error": "In our tests of r²SCAN on three strongly magnetic metals, the net moment's fall with pressure was within 12% of the measured one in two of them, but three times too small in YFe₂, and in 29 crystals whose d ln m/d ln V was 1 or more, another meta-GGA found no magnetic order in half, and typically differed by a factor of two in the rest."}, "notes": ["The values leave out spin–orbit coupling.", "The remaining notes are on the crystal's structure and ground state.", "Without a U, r²SCAN can turn an insulating oxide or halide with moments into a metal.", "The magnetic orders were compared without spin–orbit coupling, which is strong on Ru and Ir, and can change which is lowest.", "r²SCAN can give a metal moments that are too large, or that the real one lacks, and can choose the wrong order."], "structure": {"cell": {"a": 4.981, "c": 8.495}, "sites": [["Mg", "2c", "1/3", "2/3", 0.25], ["Ru", "2b", 0, 0, 0], ["Ir", "2d", "2/3", "1/3", 0.25], ["O", "12i", 0.0098, 0.3357, 0.6234]], "relaxed_in": "r²SCAN", "starting_structure": "a calculated one from the Alexandria database"}, "values": {"log_moment_slope_with_log_volume": 1.65, "hydrostatic_bulk_modulus_GPa": 219}, "ground_state": {"method": "r²SCAN", "program": "dft", "energy_above_hull_meV_per_atom": 89, "magnetic_order": "ferrimagnetic"}, "notes_on_the_results": {"notes": ["With 2% less and more volume (steps of 0.02 in ln V), and the shape and atoms relaxed, in the same magnetic order, the pressure changes by +4.57 and −4.20 GPa, which is a bulk modulus of 219 GPa. Each 1% of volume changes a by 0.27% and c by 0.46%.", "The integral of the spin density's size, which is 0.27 μB per atom, changes by −3.34% when squeezed and by +3.25% when stretched, so d ln m/d ln V is 1.65. The net moment changes by −0.004 and +0.003 μB per formula unit."]}, "run_times": {"this_property": ["r²SCAN relaxation in a fixed cell, 5 runs (18 atoms, 600 k-points, spin-polarised): from 19 s (1 step) to 36 s (3 steps) on 16 vCPUs (AMD EPYC), summing to 2.3 min."]}}